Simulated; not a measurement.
{"what": "The passage of one Sr atom through hexagonal bilayer SiO₂ with no defect.", "series": ["Metals through hexagonal bilayer SiO₂ with no defect (the metal changes)", "Sr through openings in hexagonal bilayer SiO₂ (the opening changes)", "Sr through sheets with no defect (the sheet changes)"], "method": "Plane-wave PAW DFT in our DFT code, with a smooth cutoff about 540 eV, Gaussian smearing of 0.01 eV, a dipole correction and a search for lower electronic states at each minimum and top. Structures, and every value that names no other method, are from r²SCAN+rVV10 on Γ alone, at its own lattice constant. The values of HSE06+rVV10, rev-vdW-DF2, RPBE are single points at those structures, and not their own minima or saddles. HSE06's rVV10 has our DFT code's own fitted damping. RPBE has no dispersion. The periodic cell is neutral, with one guest, and the sheet free-standing, with no substrate, metal film or field. Energies are static, with no zero-point or thermal terms, and with collinear spin and no spin–orbit coupling.", "search": "The learned potential PET-MAD-S 1.6 proposed the structures: it dropped the atom on up to ten spots of each face (or of one, where they're alike) and put it at 16 random places in the sheet, all within 3.2 Å of the cell's middle, and relaxed 6 ways through, of which 1 had its minima relaxed in DFT. The minima and tops given here were then relaxed in r²SCAN+rVV10, with every atom free and the cell fixed, the tops by a climbing elastic band. The atom was also dropped on any of the usual sites that those lacked in r²SCAN+rVV10 itself. The path is the lowest over all those hops, which may be joined through copies by symmetry. Hops that looked far lower than the highest weren't climbed. No path was tried on which the atom stays behind in place of one of the sheet's, so a lower route may exist.", "lab_check": "The barriers are unchecked, as we found no measured one for a metal's passage through a known opening. Against related measurements, mostly on supported sheets or bulk crystals, r²SCAN+rVV10 missed two of our marks. Taking a top under the free atom's energy plus 0.3 eV as passable, it gave 4 of 5 reported outcomes (3 of them inferred with DFT's help), but not the only one that was blocked, Au at bilayer silica. For K on graphene it gave a binding 46% (0.46 eV) stronger, and a height just over 7% lower, than those on graphite, against marks of 25% and 7%. It met our marks on 6 bond lengths in graphene's holes (1.2% off on average; 4 are EXAFS fits of N-doped carbon powders) and on adatoms' sites and magnetism (5 of 6 right, but not Co's site).", "known_errors": "The search can miss a lower path or minimum. A second one, with other random starts and twice the effort, moved 5 of 58 random cases' barriers by over 0.1 eV: one down by 0.4 eV (53%), and four up by 8 to 14%. Another learned potential led DFT to a barrier over 0.1 eV lower in 2 of 27 (by 4 to 5%), and to such a deeper minimum in 1 of 28 (by 7% of its binding). Cells about twice as large moved 10 barriers by 0.05 eV on average (1.5% of their mean, but 45% of the smallest), and their binding energies by up to 7%, though the cases that depend most on the k-mesh weren't among them. In 4 cases VASP, on the same structures, differed by up to 0.02 eV in the barrier (at most 8%) and up to 0.13 eV in the binding energy (29% of that one).", "definitions": "A minimum counts if the guest has pulled none of the sheet's atoms from its place, or else only where no other was found. A landing is the lowest such one that an atom dropped from that side relaxed into, which can lie within the sheet, or at which the proposed paths stopped at over 2.6 Å from the middle on that side, if the way from there has the same top. A barrier is the path's top over that landing, so it leaves out the energy to get away again afterwards. The binding energy is the free atom's and the empty sheet's, less that of the deepest minimum that counts, which needn't lie on the path. A height is over the sheet's middle plane, as that lies about the atom. The solid metal is fcc Sr.", "empty_sheet": {"cell": "Si28O56", "unstrained_lattice_constant_A": 5.262, "faces_are_alike": true, "widest_straight_channel_radius_to_the_nuclei_A": 2.62, "cell_moment_muB": {"r²SCAN+rVV10": 0.0, "HSE06+rVV10": 0.0, "rev-vdW-DF2": 0.0, "RPBE": 0.0}, "highest_filled_and_lowest_empty_level_from_the_upper_vacuum_eV": {"r²SCAN+rVV10": [-8.43, -2.34], "HSE06+rVV10": [-9.31, -2.25]}}, "free_atom_moment_muB": {"r²SCAN+rVV10": 0.0, "HSE06+rVV10": 0.0, "rev-vdW-DF2": 0.0, "RPBE": 0.0}, "energies": {"barrier_from_above_eV": {"r²SCAN+rVV10": 1.68, "HSE06+rVV10": 1.76, "rev-vdW-DF2": 1.61, "RPBE": 2.05}, "binding_energy_eV": {"r²SCAN+rVV10": 0.46, "HSE06+rVV10": 0.11, "rev-vdW-DF2": 0.45, "RPBE": -0.57}, "top_over_the_free_atom_eV": {"r²SCAN+rVV10": 1.21, "HSE06+rVV10": 1.64, "rev-vdW-DF2": 1.16, "RPBE": 2.62}, "deepest_minimum_over_the_solid_metal_eV": {"r²SCAN+rVV10": 1.51}, "top_over_the_solid_metal_eV": {"r²SCAN+rVV10": 3.19}}, "agreement": {"barrier_from_above": "The 4 functionals span 0.44 eV (26% of r²SCAN+rVV10's value), and agree on the sign.", "binding_energy": "The 4 functionals span 1.03 eV (224% of r²SCAN+rVV10's value), and differ in sign.", "top_over_the_free_atom": "The 4 functionals span 1.46 eV (121% of r²SCAN+rVV10's value), and agree on the sign."}, "rates": {"about": "log₁₀ of the passages a second of an atom at the upper landing, by Arrhenius's law with an assumed, and not calculated, attempt frequency of 10¹³ per second. It leaves out getting away on the far side, and the atom's leaving by easier ways.", "at_100_C": {"r²SCAN+rVV10": -9.7, "HSE06+rVV10": -10.8, "rev-vdW-DF2": -8.7, "RPBE": -14.7, "spread_in_decades": 5.9}, "at_400_C": {"r²SCAN+rVV10": 0.4, "HSE06+rVV10": -0.2, "rev-vdW-DF2": 0.9, "RPBE": -2.3, "spread_in_decades": 3.3}}, "landing_from_above": {"height_A": 3.14, "nearest_neighbours_A": {"O": [2.73, 2.73, 2.73, 2.73, 2.73, 2.73], "Si": [3.42, 3.42, 3.42, 3.42, 3.42, 3.42]}, "guest_hirshfeld_moment_muB": 0.34, "guest_bader_charge_e": 0.91, "largest_move_of_a_sheet_atom_A": 0.08, "cell_moment_muB": {"r²SCAN+rVV10": 0.0, "HSE06+rVV10": 0.0, "rev-vdW-DF2": 0.0, "RPBE": 0.0}, "highest_filled_and_lowest_empty_level_from_the_upper_vacuum_eV": {"r²SCAN+rVV10": [-2.89, -2.35], "HSE06+rVV10": [-3.02, -2.21]}}, "top_of_the_path": {"height_A": 0.0, "nearest_neighbours_A": {"O": [2.88, 2.88, 2.88, 2.88, 2.88, 2.88], "Si": [3.46, 3.46, 3.46, 3.46, 3.46, 3.46]}, "guest_hirshfeld_moment_muB": 0.24, "guest_bader_charge_e": 1.28, "largest_move_of_a_sheet_atom_A": 0.16, "cell_moment_muB": {"r²SCAN+rVV10": 0.0, "HSE06+rVV10": 0.0, "rev-vdW-DF2": 0.0, "RPBE": 0.0}, "highest_filled_and_lowest_empty_level_from_the_upper_vacuum_eV": {"r²SCAN+rVV10": [-2.67, -2.15], "HSE06+rVV10": [-2.81, -1.93]}, "energy_of_bending_the_sheet_alone_eV": 0.64}, "path": {"about": "From above to below, in r²SCAN+rVV10. Energies count from the landing from above, and the images' include the smearing's entropy.", "steps": [{"minimum_eV": 0.0, "height_A": 3.14, "nearest_neighbours_A": {"O": [2.73, 2.73, 2.73, 2.73, 2.73, 2.73], "Si": [3.42, 3.42, 3.42, 3.42, 3.42, 3.42]}}, {"hop": "climbed", "top_eV": 1.68, "images_height_A": [3.14, 2.44, 1.64, 0.82, 0.0, -0.74, -1.5, -2.45, -3.14], "images_eV": [0.0, 0.47, 1.32, 1.51, 1.68, 1.52, 1.39, 0.46, 0.0], "images_cell_moment_muB": [0.0, 0.0, 0.0, 0.0, 0.0, 0.0, 0.0, 0.0, 0.0]}, {"minimum_eV": 0.0, "height_A": -3.14, "nearest_neighbours_A": {"O": [2.73, 2.73, 2.73, 2.73, 2.73, 2.73], "Si": [3.42, 3.42, 3.42, 3.42, 3.42, 3.42]}}]}, "structures": {"about": "Cartesian positions in Å, from r²SCAN+rVV10, of the guest and of 24 of the sheet's atoms about its way.", "cell": [[13.155, 4.557, 0.0], [-10.524, 9.114, 0.0], [0.0, 0.0, 18.0]], "empty": ["Si 0.00 3.04 1.61", "O 0.00 3.04 0.00", "Si 0.00 3.04 -1.61", "Si 2.63 1.52 1.61", "O 2.63 1.52 0.00", "Si 2.63 1.52 -1.61", "O 1.32 2.29 2.15", "O 1.31 2.26 -2.15", "O 2.62 0.00 2.15", "O 2.65 0.00 -2.15", "O -1.31 2.27 2.15", "O -1.32 2.29 -2.15", "Si -2.63 -1.52 1.61", "Si -2.63 -1.52 -1.61", "Si 0.00 -3.04 1.61", "O 0.00 -3.04 0.00", "Si 0.00 -3.04 -1.61", "O -1.31 -2.27 2.15", "O -1.32 -2.29 -2.15", "Si -2.63 1.52 -1.61", "O -2.64 0.00 2.15", "O -2.62 0.00 -2.15", "O 1.32 -2.29 2.15", "O 1.31 -2.26 -2.15"], "landing_from_above": ["Sr 0.00 0.00 3.13", "Si 0.00 3.05 1.59", "O 0.00 3.06 -0.01", "Si 0.00 3.04 -1.63", "Si 2.65 1.52 1.59", "O 2.66 1.53 -0.01", "Si 2.63 1.52 -1.63", "O 1.28 2.22 2.18", "O 1.33 2.30 -2.15", "O 2.56 0.00 2.18", "O 2.62 0.00 -2.15", "O -1.28 2.22 2.18", "O -1.31 2.27 -2.15", "Si -2.64 -1.52 1.59", "Si -2.63 -1.52 -1.63", "Si 0.00 -3.05 1.59", "O 0.00 -3.06 -0.01", "Si 0.00 -3.04 -1.63", "O -1.28 -2.22 2.18", "O -1.31 -2.27 -2.15", "Si -2.63 1.52 -1.63", "O -2.56 0.00 2.18", "O -2.66 0.00 -2.15", "O 1.28 -2.22 2.18", "O 1.33 -2.30 -2.15"], "top_of_the_path": ["Sr 0.00 0.00 0.00", "Si -0.01 3.05 1.63", "O 0.00 2.88 0.00", "Si -0.01 3.05 -1.63", "Si 2.64 1.53 1.63", "O 2.49 1.45 0.00", "Si 2.64 1.53 -1.63", "O 1.33 2.31 2.17", "O 1.33 2.31 -2.17", "O 2.60 0.00 2.17", "O 2.60 0.00 -2.17", "O -1.31 2.25 2.17", "O -1.31 2.25 -2.17", "Si -2.64 -1.53 1.63", "Si -2.64 -1.53 -1.63", "Si 0.01 -3.05 1.63", "O 0.01 -2.88 0.00", "Si 0.01 -3.05 -1.63", "O -1.30 -2.26 2.17", "O -1.30 -2.26 -2.17", "Si -2.64 1.52 -1.63", "O -2.66 -0.01 2.17", "O -2.66 -0.01 -2.17", "O 1.34 -2.30 2.17", "O 1.34 -2.30 -2.17"]}, "run_times": ["relaxation with r²SCAN+rVV10 in our DFT code (12 atoms): 12 s on 8 vCPUs (AMD EPYC).", "starting structures, relaxed by the learned potential PET-MAD-S 1.6 (84 atoms): 62 s on 4 vCPUs (AMD EPYC).", "r²SCAN+rVV10 relaxations in our DFT code, with searches for lower electronic states, 7 runs (84 to 85 atoms): 29 to 523 s each on 16 vCPUs (AMD EPYC, AMD EPYC 9755, Intel Xeon).", "a search for resting places and paths, by the learned potential PET-MAD-S 1.6 (85 atoms): 988 s on 8 vCPUs (AMD EPYC).", "r²SCAN+rVV10 climbing elastic band in our DFT code, with a search for lower electronic states at its top (85 atoms): 1,130 s on 16 vCPUs (Intel Xeon).", "single points in our DFT code, with searches for lower electronic states, by r²SCAN+rVV10, rev-vdW-DF2, RPBE, 4 runs (1 to 85 atoms): 60 to 289 s each on 16 vCPUs (AMD EPYC).", "HSE06+rVV10 single point in our DFT code, started from r²SCAN+rVV10's, with searches for lower electronic states, 3 runs (1 to 85 atoms): 23 to 42 s each on one H100.", "single points in our DFT code, with searches for lower electronic states, by r²SCAN+rVV10 (84 atoms): 59 s on 16 vCPUs (AMD EPYC).", "HSE06+rVV10 single point in our DFT code, started from r²SCAN+rVV10's, with searches for lower electronic states (84 atoms): 18 s on one H200.", "r²SCAN+rVV10 relaxation of the solid metal in our DFT code (1 atoms): 98 s on 8 vCPUs (Intel Xeon)."]}